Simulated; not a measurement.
{"formula": "TmTl3", "space_group": "Pm-3m", "property": "phonon-limited electrical resistivity", "method": {"name": "Harmonic phonons and their coupling to the electrons by linear response in r²SCAN, without spin–orbit coupling, and then the Boltzmann equation, whose result our own script scales to the converged plasma energy", "program": "our DFT code", "known_error": "In our tests it gave 0.35 to 1.6 times the measured resistivities of 37 compounds, and typically 0.85 times, but no crystal in those tests has 4f moments."}, "notes": ["The mesh of phonons stands for a supercell 14 Å wide. The electrons' smearing of 0.4 eV, with which the phonons were calculated, can hide a weak charge-density wave. For the sums over the Fermi surface, the phonons and their coupling were interpolated onto a much denser mesh.", "The wire is a square one along an edge of the cubic cell, whose walls scatter every electron diffusely. Wires in other directions may differ: in our two tests on cubic metals, they gave up to 7% more in NiAl, and about twice as much in ReO₃.", "The 4f moments of Tm, which would scatter the carriers too, are left out. Spin–orbit coupling is left out, which may matter with Tl.", "In our tests on 20 superconductors, λ in r²SCAN was typically 1.5 times the value inferred from experiment.", "The remaining notes are on the crystal's structure and ground state.", "Tm is calculated as trivalent, with its 4f electrons held in the core, so their moment and levels are left out. Its PAW file is pslibrary's, regenerated with an added f projector that was set by agreement with VASP.", "The ground state's values with spin–orbit coupling are our DFT code's without it, plus the changes that VASP finds in r²SCAN, since our DFT code can't add it with our PAW files that hold 4f electrons in the core."], "caution": "Some of these results are doubtful; see the notes after them.", "structure": {"cell": {"a": 4.696}, "sites": [["Tm", "1a", 0, 0, 0], ["Tl", "3c", 0, 0.5, 0.5]], "relaxed_in": "r²SCAN", "starting_structure": "a measured one from the Crystallography Open Database"}, "values": {"resistivity_300K_microohm_cm": 17, "resistivity_rise_300K_percent_per_K": 0.34, "resistivity_77K_microohm_cm": 4.0, "resistivity_of_8nm_wire_along_best_of_three_axes_300K_microohm_cm": 31, "current_weighted_mean_free_path_300K_nm": 7.1, "drude_lifetime_300K_fs": 6.2, "electronic_thermal_conductivity_by_wiedemann_franz_300K_W_per_m_K": 43, "plasma_energy_eV": 6.8, "root_mean_square_fermi_speed_1e6_m_per_s": 0.98, "states_of_both_spins_at_fermi_level_per_eV_per_atom": 0.48, "electron_phonon_coupling_lambda": 0.66, "transport_electron_phonon_coupling": 0.67, "phonon_energy_below_which_half_of_the_transport_coupling_lies_meV": 6.6, "phonon_energy_below_which_half_of_the_resistivity_at_77K_lies_meV": 6.5}, "ground_state": {"method": "r²SCAN", "program": "our DFT code", "energy_above_hull_meV_per_atom": 0, "magnetic_order_without_4f_moments": "none"}, "notes_on_the_results": {"notes": ["In μΩ cm, the resistivity is 1207 times the transport coupling, λ_tr, over the square of the plasma energy in eV, times 0.99 for how fully 300 K excites the phonons, and times 0.99 for the rest: the current favours the states that scatter least, and the bands change within kT of the Fermi level. The rise with temperature and the value at 77 K are by Ziman's formula, which at 77 K lay 10 to 80% above the full Boltzmann equation in our tests.", "The mean free path isn't scaled to the converged plasma energy, and its convergence with the mesh for the Fermi surface wasn't checked. With an eighth of the points on the mesh for the Fermi surface, the resistivity comes out within 1%, and the wire's differs by under 1%. The full mesh's density of states is within 3% of the converged one. The phonons' own mesh wasn't refined. The phonons were calculated directly at none of the wavevectors that would double the primitive cell, so an instability there could be missed."]}, "run_times": {"this_property": ["Our DFT code, r²SCAN single point (4 atoms, 5×5×5 k-mesh): 9 s on 4 vCPUs (Intel Xeon).", "Our DFT code, r²SCAN relaxation, 2 runs (4 atoms, 2 steps): 15 s (500 k-points) and 25 s (2,048 k-points) on 4 vCPUs (Intel Xeon).", "Our DFT code, r²SCAN DFPT electron–phonon coupling with its ground state, Boltzmann resistivity and Eliashberg equations (4 atoms, 9×9×9 k-mesh, 3×3×3 q-mesh, 22×22×22 fine k- and q-mesh): 3.0 min on 16 vCPUs (AMD EPYC).", "Together these used 52 vCPU-minutes."]}}